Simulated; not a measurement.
{"formula": "SrMg7Ag5", "space_group": "Imm2", "property": "relaxed structure and formation energy", "method": {"name": "r²SCAN", "program": "dft", "known_error": "On alloys and other crystals with few anions or none in our tests, it missed measured formation enthalpies by 0.05 eV per atom and volumes by 1.5% on average. Its competing phases and elements may have used any of our builds. Put on one zero, their energies agreed within 0.13 meV per atom in nine of ten, but about one magnetic run in fifty ended in another state."}, "notes": ["A learned potential took the relaxation's first steps, and DFT finished it. No distortion of lower symmetry was looked for, except any that an order of spins or orbitals brings, so the crystal may be unstable against one.", "The hull is built from a list of measured and predicted phases of these elements, in the same method. Most of those were relaxed by a learned potential and then loosely by DFT, which in a few left the potential's cell as it was.", "In our tests the cohesive energies of 22 transition metals missed by 0.4 eV per atom on average, and a compound carries its elements' errors in proportion.", "The states at the Fermi level are averaged over about 0.1 eV.", "A label such as Mg1 counts that element's sites, in the structure's order.", "The formation energy is relative to fcc Sr (ferromagnetic in r²SCAN, unlike the real metal; the moments lower that metal by about 8 meV per Sr atom), hcp Mg and fcc Ag.", "Our list of phases has no other structure of this formula, so none was compared."], "values": {"formation_energy_eV_per_atom": -0.164, "energy_above_hull_meV_per_atom": 41, "cohesive_energy_eV_per_atom": 2.33, "band_gap_eV": 0.0, "states_at_fermi_level_per_eV_per_atom": 0.43, "unenhanced_sommerfeld_coefficient_mJ_per_K2_per_mol_of_atoms": 1.0, "density_g_per_cm3": 4.83, "volume_Å3_per_atom": 21.07, "magnetic_order": "none", "dimensions_of_bonding": 3, "is_polar": true, "nearest_neighbours_Å": {"Ag–Ag": 2.81, "Mg–Ag": 2.82, "Mg–Mg": 2.99, "Sr–Mg": 3.32}, "neighbours": {"Sr": "10 Mg at 3.32 to 3.64 Å and 10 Ag (2 at 3.51, 4 at 3.74 and 4 at 3.78 Å)", "Mg1": "7 Mg (1 at 3.00, 2 at 3.24 and 4 at 3.49 Å), 6 Ag (4 at 3.03 and 2 at 3.09 Å) and 1 Sr at 3.32 Å", "Mg2": "4 Ag at 2.98 Å, 9 Mg (5 at 3.00 to 3.19 and 4 at 3.58 Å) and 1 Sr at 3.47 Å", "Mg3": "4 Ag at 2.82 Å, 6 Mg (2 at 3.06, 2 at 3.10 and 2 at 3.16 Å) and 2 Sr at 3.64 Å [distorted icosahedron]", "Mg4": "5 Ag (2 at 2.82, 2 at 2.88 and 1 at 2.98 Å), 5 Mg at 3.10 to 3.24 Å and 2 Sr at 3.52 Å [distorted icosahedron]", "Mg5": "5 Ag (2 at 2.91, 1 at 3.02 and 2 at 3.07 Å), 8 Mg at 2.99 to 3.58 Å and 1 Sr at 3.46 Å", "Ag1": "4 Ag at 2.90 Å, 6 Mg (2 at 2.98, 2 at 3.02 and 2 at 3.09 Å) and 2 Sr at 3.51 Å [distorted icosahedron]", "Ag2": "3 Ag (1 at 2.81, 1 at 2.84 and 1 at 2.90 Å), 7 Mg at 2.82 to 3.07 Å and 2 Sr at 3.74 and 3.78 Å [icosahedron]"}, "lowest_mixture_of_other_formulas": [{"formula": "SrMg4Ag2", "space_group": "P4_2/mnm", "share_of_atoms": 0.538, "formation_energy_eV_per_atom": -0.2, "structure_is_from": "Alexandria"}, {"formula": "MgAg", "space_group": "Pm-3m", "share_of_atoms": 0.462, "formation_energy_eV_per_atom": -0.211, "structure_is_from": "the Materials Project"}], "energy_above_that_mixture_meV_per_atom": 41}, "structure": {"cell": {"a": 5.654, "b": 9.897, "c": 9.788}, "sites": [["Sr", "2a", 0, 0, 0], ["Mg", "2a", 0, 0, 0.3393], ["Mg", "2a", 0, 0, 0.6455], ["Mg", "2b", 0, 0.5, 0.2657], ["Mg", "4d", 0, 0.2874, 0.4978], ["Mg", "4d", 0, 0.3492, 0.9813], ["Ag", "2b", 0, 0.5, 0.7127], ["Ag", "8e", 0.2487, 0.2542, 0.2432]], "relaxed_in": "r²SCAN", "before_relaxation": {"source": "a calculated one from the Alexandria database", "space_group": "Imm2", "cell": {"a": 5.705, "b": 9.984, "c": 9.841}, "sites": [["Sr", "2a", 0, 0, 0], ["Mg", "2a", 0, 0, 0.3394], ["Mg", "2a", 0, 0, 0.6469], ["Mg", "2b", 0, 0.5, 0.2676], ["Mg", "4d", 0, 0.2897, 0.4997], ["Mg", "4d", 0, 0.3485, 0.9837], ["Ag", "2b", 0, 0.5, 0.7152], ["Ag", "8e", 0.2487, 0.2554, 0.2452]]}}, "notes_on_the_results": {"notes": ["No lower state came from starting with parallel spins."]}, "run_times": {"relaxation_and_ground_state": ["The learned potential PET-MAD, first guess at the structure, which DFT may not use (13 atoms): 11 s on 4 vCPUs (AMD EPYC).", "r²SCAN single point, 2 runs (13 atoms): 18 s (144 k-points, light settings) and 32 s (32 k-points, spin-polarised) on 4 vCPUs (Intel Xeon).", "r²SCAN single point, 3 runs (13 atoms): from 15 s to 23 s (both of those: 144 k-points, spin-polarised, light settings) on 16 vCPUs (Intel Xeon), summing to 55 s.", "r²SCAN relaxation, 2 runs (13 atoms): 12 s (160 k-points, 5 steps) and 30 s (320 k-points, 4 steps) on 16 vCPUs (Intel Xeon).", "r²SCAN single point with band energies (13 atoms, 160 k-points, bands at 136 k-points): 25 s on 16 vCPUs (Intel Xeon).", "Together these used 37 vCPU-minutes."]}}